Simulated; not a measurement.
{"formula": "La3PuO7", "space_group": "Cmcm", "property": "relaxed structure and formation energy", "method": {"name": "r²SCAN", "program": "dft", "known_error": "On compounds of Pa to Cm in our tests, with or without rVV10, it missed over 50 measured formation enthalpies by 0.07 to 0.08 eV per atom and 147 volumes by 2.2% on average."}, "notes": ["A learned potential took the relaxation's first steps, and DFT finished it. No distortion of lower symmetry was looked for, except any that an order of spins or orbitals brings, so the crystal may be unstable against one.", "The values with spin–orbit coupling rest on a further run, with no atom moved and the spins started along c. All the others leave it out. With Pa to Cm we haven't tested the coupling's effect on the formation energy against measurement, and it can differ much between functionals and between programs.", "The hull is built from a list of measured and predicted phases of these elements, in the same method. Most of those were relaxed by a learned potential and then loosely by DFT, which in a few left the potential's cell as it was.", "In our tests the cohesive energies of Th to Cm missed by up to 1 eV per atom.", "The density takes Pu's mass number as 244.", "A label such as La1 counts that element's sites, in the structure's order.", "Our list of phases has no other structure of this formula, so none was compared.", "A partly filled 5f shell has several states in r²SCAN, and a calculation can end in one that is up to 0.1 eV per atom above the lowest, with another gap and another ranking of the magnetic orders.", "The moments on plutonium are the spins alone, without the orbital moment, which opposes the spin and is usually as large or larger. The real moments on plutonium, and their order, may be quite different, or they may vanish.", "Plutonium has no stable isotope, so this crystal is radioactive.", "Its gap is called direct or indirect in the zone of the magnetic cell, which is twice as large as the crystal's primitive cell and folds its bands. r²SCAN puts the filled 5f levels of plutonium too high and the empty ones too low, so the real gap may be much wider than r²SCAN's, as it was by 1.5 to 2 eV in our tests of three dioxides.", "r²SCAN can choose the wrong magnetic order, or give one to a crystal that really has none."], "values": {"formation_energy_eV_per_atom": -3.597, "energy_above_hull_meV_per_atom": 0, "cohesive_energy_eV_per_atom": 6.77, "band_gap_eV": 1.21, "gap_is_direct": true, "least_direct_gap_eV": 1.21, "density_g_per_cm3": 7.24, "volume_Å3_per_atom": 16.1, "magnetic_order": "antiferromagnetic", "kind_of_order_is_decided_in_this_method": true, "net_moment_μB_per_formula_unit": 0.0, "formation_energy_with_spin_orbit_eV_per_atom": -3.63, "band_gap_with_spin_orbit_eV": 1.18, "dimensions_of_bonding": 3, "is_polar": false, "nearest_neighbours_Å": {"Pu–O": 2.11, "La–O": 2.35}, "neighbours": {"La1": "8 O (2 at 2.47, 2 at 2.51 and 4 at 2.73 Å) [LaO₈ cube]", "La2": "7 O at 2.35 to 2.58 Å", "Pu": "6 O (4 at 2.11 and 2 at 2.19 Å) [PuO₆ octahedron, angles 81 to 99°]", "O1 and O3": "4 La at 2.35 to 2.51 Å", "O2": "2 Pu at 2.19 Å (133° apart) and 2 La at 2.55 Å", "O4": "1 Pu at 2.11 Å and 3 La (1 at 2.45, 1 at 2.58 and 1 at 2.73 Å)"}, "shortest_distances_of_other_pairs_Å": {"La–La": 3.68, "La–Pu": 3.79}, "lowest_mixture_of_other_formulas": [{"formula": "La6PuO12", "space_group": "R-3", "share_of_atoms": 0.864, "formation_energy_eV_per_atom": -3.582, "structure_is_by_analogy": true}, {"formula": "PuO2", "space_group": "Fm-3m", "share_of_atoms": 0.136, "formation_energy_eV_per_atom": -3.581, "structure_is_from": "the Materials Project"}], "energy_above_that_mixture_meV_per_atom": -15}, "structure": {"cell": {"a": 7.849, "b": 11.233, "c": 8.036}, "sites": [["La", "4a", 0, 0, 0], ["La", "8g", 0.2343, 0.2651, 0.25], ["Pu", "4b", 0, 0.5, 0], ["O", "4c", 0, 0.1344, 0.25], ["O", "4c", 0, 0.4229, 0.25], ["O", "4c", 0, 0.8714, 0.25], ["O", "16h", 0.2014, 0.3773, 0.5277]], "relaxed_in": "r²SCAN", "before_relaxation": {"source": "a calculated one from the Alexandria database", "space_group": "Cmcm", "cell": {"a": 7.877, "b": 11.251, "c": 8.048}, "sites": [["La", "4a", 0, 0, 0], ["La", "8g", 0.2342, 0.2649, 0.25], ["Pu", "4b", 0, 0.5, 0], ["O", "4c", 0, 0.1347, 0.25], ["O", "4c", 0, 0.4221, 0.25], ["O", "4c", 0, 0.8712, 0.25], ["O", "16h", 0.2015, 0.3772, 0.5277]]}}, "notes_on_the_results": {"notes": ["Through its 8 O, La1 shares edges with 10 La and 2 Pu. Through its 7 O, La2 shares edges with 7 La and 2 Pu, and corners with 1 La and 2 Pu. Through its 6 O, Pu shares edges with 6 La, and corners with 4 La and 2 Pu (Pu–O–Pu 133°).", "The formation energy is relative to double hcp La, distorted δ-Pu (not its usual form, antiferromagnetic in r²SCAN, unlike the real metal) and O₂ molecules.", "The relaxed crystal is itself among the listed phases, one from Alexandria."]}, "run_times": {"relaxation_and_ground_state": ["The learned potential PET-OMat, first guess at the structure, which DFT may not use (22 atoms): 10 s on 4 vCPUs (Intel Xeon).", "r²SCAN single point, 5 runs (22 atoms): from 17 s (45 k-points, light settings) to 2.4 min (48 k-points, spin-polarised, light settings) on 4 vCPUs, summing to 5.5 min.", "r²SCAN single point, 20 runs (spin-polarised): from 24 s (22 atoms, 45 k-points, light settings) to 7.1 min (44 atoms, 75 k-points) on 16 vCPUs, summing to 39 min.", "r²SCAN relaxation (22 atoms, 60 k-points, spin-polarised, 7 steps): 2.4 min on 16 vCPUs (AMD EPYC).", "r²SCAN single point with band energies, 3 runs (44 atoms, spin-polarised): from 3.4 min (12 k-points, bands at 11 k-points) to 12 min (75 k-points, bands at 78 k-points) on 16 vCPUs (AMD EPYC), summing to 24 min.", "r²SCAN+SOC single point with band energies (44 atoms, 12 k-points, bands at 11 k-points): 27 min on 16 vCPUs (Intel Xeon).", "Together these used 25 vCPU-hours."]}}